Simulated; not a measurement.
{"formula": "La3PdAl3Ge2", "space_group": "P-62m", "property": "Bader charges", "method": {"name": "r²SCAN, with Bader's analysis of the density", "program": "our DFT code", "known_error": "In our tests on over 100 crystals, our DFT code's and VASP's mean charges of an element differed by 0.01 e in the median, and by about 0.3 e at most, in perchlorates, where our DFT code's match a calculation with all the electrons."}, "notes": ["A Bader charge is not an oxidation state: in a salt it's usually smaller, and in an alloy it also counts how the atoms share the space.", "Our own script averages the atoms' charges, and gives any maximum of the density on a bond between two like atoms of a non-metal or metalloid to those atoms.", "Electrons between the atoms, as in an electride, count as an atom's unless the density has a maximum there."], "values": {"mean_charges_e": {"La": 1.36, "Pd": -2.11, "Al": 0.44, "Ge": -1.65}, "mean_basin_volumes_Å3": {"La": 22.7, "Pd": 27.9, "Al": 17.2, "Ge": 28.9}}, "structure": {"cell": {"a": 7.316, "c": 4.437}, "sites": [["La", "3f", 0.4126, 0, 0], ["Pd", "1a", 0, 0, 0], ["Al", "3g", 0.7788, 0, 0.5], ["Ge", "2d", "1/3", "2/3", 0.5]], "relaxed_in": "r²SCAN", "starting_structure": "a calculated one from the Alexandria database"}, "ground_state": {"method": "r²SCAN", "program": "our DFT code", "energy_above_hull_meV_per_atom": 51, "magnetic_order": "none"}, "run_times": {"this_property": ["Our DFT code, r²SCAN single point with Bader charges (9 atoms, 539 k-points): 27 s on 4 vCPUs (AMD EPYC)."]}}